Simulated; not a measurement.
{"formula": "NbCr2Pt8", "space_group": "Immm", "property": "relaxed structure and formation energy", "method": {"name": "r²SCAN", "program": "our DFT code", "known_error": "On magnetic metals in our tests, it missed measured formation enthalpies by 0.08 eV per atom and volumes by 2% on average. Its competing phases and elements may have used any of our builds. Put on one zero, their energies agreed within 0.13 meV per atom in nine of ten, but about one magnetic run in fifty ended in another state."}, "notes": ["A learned potential took the relaxation's first steps, and DFT finished it. No distortion of lower symmetry was looked for, except any that an order of spins or orbitals brings, so the crystal may be unstable against one.", "The values with spin–orbit coupling rest on a further run, with no atom moved and the spins started along c. All the others leave it out. In our tests on six compounds, our DFT code and VASP differed by 0.01 eV per atom on average in the coupling's effect on the formation energy.", "The hull is built from a list of measured and predicted phases of these elements, in the same method. Most of those were relaxed by a learned potential and then loosely by DFT, which in a few left the potential's cell as it was.", "In our tests the cohesive energies of 22 transition metals missed by 0.4 eV per atom on average, and a compound carries its elements' errors in proportion.", "The states at the Fermi level are averaged over about 0.1 eV.", "A label such as Pt1 counts that element's sites, in the structure's order.", "The formation energy is relative to bcc Nb, antiferromagnetic bcc Cr and fcc Pt.", "Our list of phases has no other structure of this formula, so none was compared.", "r²SCAN puts the magnetic metals Cr, Fe and Co too low in energy beside many of their compounds, so one that has been made can seem unstable, most of all where that element is among its competing phases. In our tests, the formation energies of CoSb, Co₂P, Zr₂Co, HfCo₂, FeGe, FeSi and Cr₃Si lay about 0.1 to 0.2 eV per atom above measured ones, but those of Pt's alloys with Cr or Fe (CrPt₃, FePt, FePt₃ and Fe₃Pt) lay about as far below.", "r²SCAN can give a metal moments that are too large, or that the real one lacks, and can choose the wrong order."], "structure": {"cell": {"a": 3.86, "b": 7.703, "c": 11.723}, "sites": [["Nb", "2a", 0, 0, 0], ["Cr", "4i", 0, 0, 0.3376], ["Pt", "4h", 0, 0.2332, 0.5], ["Pt", "4j", 0.5, 0, 0.1633], ["Pt", "8l", 0, 0.2576, 0.1651]], "relaxed_in": "r²SCAN", "before_relaxation": {"source": "a calculated one from the Alexandria database", "space_group": "Immm", "cell": {"a": 3.921, "b": 7.549, "c": 11.896}, "sites": [["Nb", "2a", 0, 0, 0], ["Cr", "4i", 0, 0, 0.3299], ["Pt", "4h", 0, 0.2208, 0.5], ["Pt", "4j", 0.5, 0, 0.1599], ["Pt", "8l", 0, 0.2637, 0.1639]]}}, "values": {"formation_energy_eV_per_atom": -0.42, "energy_above_hull_meV_per_atom": 84, "cohesive_energy_eV_per_atom": 5.77, "band_gap_eV": 0.0, "states_at_fermi_level_per_eV_per_atom": 0.43, "unenhanced_sommerfeld_coefficient_mJ_per_K2_per_mol_of_atoms": 1.01, "density_g_per_cm3": 16.74, "volume_Å3_per_atom": 15.85, "magnetic_order": "antiferromagnetic", "kind_of_order_is_decided_in_this_method": true, "net_moment_μB_per_formula_unit": 0.0, "formation_energy_with_spin_orbit_eV_per_atom": -0.395, "band_gap_with_spin_orbit_eV": 0.0, "states_at_fermi_level_with_spin_orbit_per_eV_per_atom": 0.47, "dimensions_of_bonding": 3, "is_polar": false, "nearest_neighbours_Å": {"Cr–Pt": 2.62, "Nb–Pt": 2.72}, "neighbours": {"Nb": "12 Pt (4 at 2.72, 4 at 2.77 and 4 at 2.82 Å) [cuboctahedron]", "Cr": "10 Pt at 2.62 to 2.83 Å", "Pt1": "2 Cr at 2.62 Å, 6 Pt (4 at 2.73 and 2 at 2.81 Å) and 2 Nb at 2.82 Å", "Pt2": "2 Nb at 2.72 Å, 8 Pt (2 at 2.74, 4 at 2.77 and 2 at 2.81 Å) and 2 Cr at 2.81 Å [cuboctahedron]", "Pt3": "3 Cr (2 at 2.69 and 1 at 2.83 Å), 7 Pt at 2.73 to 2.78 Å and 1 Nb at 2.77 Å"}, "shortest_distances_of_other_pairs_Å": {"Cr–Cr": 3.81, "Nb–Nb": 3.86, "Nb–Cr": 3.96}, "lowest_mixture_of_other_formulas": [{"formula": "CrPt2", "space_group": "I4/mmm", "share_of_atoms": 0.545, "formation_energy_eV_per_atom": -0.413, "structure_is_from": "our own calculations"}, {"formula": "NbPt3", "space_group": "Pmmn", "share_of_atoms": 0.291, "formation_energy_eV_per_atom": -0.724, "structure_is_from": "the Materials Project"}, {"formula": "NbPt8", "space_group": "I4/mmm", "share_of_atoms": 0.164, "formation_energy_eV_per_atom": -0.415, "structure_is_by_analogy": true}], "energy_above_that_mixture_meV_per_atom": 84}, "run_times": {"relaxation_and_ground_state": ["The learned potential PET-OMat, first guess at the structure, which DFT may not use (11 atoms): 8 s on 4 vCPUs (AMD EPYC).", "Our DFT code, r²SCAN single point, 2 runs (11 atoms): 25 s (288 k-points, light settings) and 30 s (48 k-points, spin-polarised) on 4 vCPUs (Intel Xeon).", "Our DFT code, r²SCAN single point, 11 runs (spin-polarised): from 13 s (11 atoms, 288 k-points, light settings) to 89 s (22 atoms, 270 k-points) on 16 vCPUs (Intel Xeon), summing to 6.9 min.", "Our DFT code, r²SCAN relaxation, 2 runs (spin-polarised, 6 steps): 40 s (11 atoms, 288 k-points) and 61 s (22 atoms, 120 k-points) on 16 vCPUs (Intel Xeon).", "Our DFT code, r²SCAN single point with band energies (22 atoms, 270 k-points, bands at 120 k-points, spin-polarised): 1.8 min on 16 vCPUs (Intel Xeon).", "Our DFT code, r²SCAN single point with density of states (22 atoms, 64 k-points, 512-point k-mesh for the density of states, spin-polarised): 69 s on 16 vCPUs (Intel Xeon).", "Our DFT code, r²SCAN+SOC single point with density of states (22 atoms, 64 k-points, 512-point k-mesh for the density of states): 4.1 min on 16 vCPUs (Intel Xeon).", "Together these used 4.2 vCPU-hours."]}}